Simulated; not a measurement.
{"formula": "PrZnSbO", "space_group": "P4/nmm", "property": "surface energy and band edges", "of": {"face": "(0 0 1)", "terminations": ["Pr, with 2 O at 1.14 Å beneath it as cut", "Sb, with 2 Zn at 1.72 Å beneath it as cut"]}, "method": {"name": "r²SCAN on a slab", "program": "our DFT code"}, "notes": ["The cut breaks 22.7 Pr–Sb (3.55 Å) bonds per nm², for the two new faces together.", "The slab's two sides differ, so its energy and stress are their means, and any pair of numbers is in the order of the terminations.", "The slab is bare and stoichiometric. A learned potential (PET-OMat) chose its cut.", "The values leave out spin–orbit coupling.", "The remaining notes are on the crystal's structure and ground state.", "Pr is calculated as trivalent, with its 4f electrons held in the core, so their moment and levels are left out. Its PAW file is pslibrary's, regenerated with an added f projector that was set by agreement with VASP.", "Pr's filled 4f level can really lie above the anions' bands, and narrow the gap greatly.", "The ground state's band edges weren't searched for again with spin–orbit coupling, so its gap with that may be too wide. The ground state's two gaps alone don't show whether spin–orbit coupling has inverted the bands.", "With spin–orbit coupling a gap in r²SCAN is usually too narrow, unless the bands are inverted, so it needn't be nearer the real one than the gap without.", "The ground state's values with spin–orbit coupling are our DFT code's without it, plus the changes that VASP finds in r²SCAN, since our DFT code can't add it with our PAW files that hold 4f electrons in the core."], "caution": "Some of these results are doubtful; see the notes after them.", "values": {"mean_surface_energy_J_per_m2": null, "ionisation_energy_eV": null, "electron_affinity_eV": null}, "structure": {"origin_choice": 2, "cell": {"a": 4.198, "c": 9.61}, "sites": [["Pr", "2c", 0.25, 0.25, 0.3811], ["Zn", "2a", 0.75, 0.25, 0], ["Sb", "2c", 0.25, 0.25, 0.821], ["O", "2b", 0.75, 0.25, 0.5]], "relaxed_in": "r²SCAN", "starting_structure": "a calculated one from the Materials Project", "slab": {"atoms": 24, "thickness_A": 28.8, "surface_cell": {"a": 4.2, "b": 4.2, "gamma": 90.0}}}, "ground_state": {"method": "r²SCAN", "program": "our DFT code", "energy_above_hull_meV_per_atom": 0, "magnetic_order_without_4f_moments": "none"}, "notes_on_the_results": {"notes": ["As cut, the slab seems to have an electric field inside, from a polar cut or from charge that passes between its sides, and it wasn't relaxed. Another termination of this face needn't have one. Such a field tilts a slab's levels, and makes its energy depend on its thickness. So its figures are unreliable, and none is given as a value.", "The remaining notes are on the crystal's structure and ground state.", "Without spin–orbit coupling, a narrow gap in r²SCAN of a compound of Sb, Te, Hg or Tl can be too wide as well as too narrow."], "on_the_method": {"known_error": "None applies, since it gives no value."}}, "run_times": {"this_property": ["The learned potential PET-OMat, first guess at the structure, which DFT may not use (8 atoms): 12 s on 4 vCPUs (AMD EPYC).", "The learned potential PET-OMat, screening and relaxations of candidate slabs, 3 runs (at most 128 atoms): from 29 s (1 face) to 3.1 min (12 faces) on 16 vCPUs, summing to 4.2 min.", "Our DFT code, r²SCAN relaxation in a fixed cell, 9 runs (cell with vacuum): from 25 s (24 atoms, 18 k-points, 5 steps) to 88 s (48 atoms, 49 k-points, 3 steps) on 16 vCPUs, summing to 7.0 min.", "Our DFT code, r²SCAN single point, 10 runs: from 16 s (16 atoms, 700 k-points) to 97 s (48 atoms, 100 k-points, cell with vacuum) on 16 vCPUs, summing to 6.0 min.", "Our DFT code, r²SCAN single point, 9 runs: from 9 s (8 atoms, 196 k-points) to 46 s (32 atoms, 16 k-points, cell with vacuum) on 4 vCPUs (AMD EPYC), summing to 4.4 min.", "Our DFT code, r²SCAN single point with band energies, 3 runs (21 k-points, bands at 21 k-points, cell with vacuum): from 49 s (40 atoms) to 73 s (48 atoms) on 16 vCPUs (AMD EPYC), summing to 3.1 min.", "Our DFT code, r²SCAN single point with band energies (8 atoms, 147 k-points, bands at 1 k-point): 8 s on 4 vCPUs (AMD EPYC).", "Our DFT code, HSE06 single point with band energies, 2 runs (8 atoms, 147 k-points): 64 s (bands at 1 k-point) and 1.7 min (bands at 2 k-points) on 16 vCPUs (AMD EPYC).", "Our DFT code, HSE06 single point, 4 runs (cell with vacuum): from 14 min (24 atoms, 8 k-points) to 37 min (32 atoms, 16 k-points) on 16 vCPUs (AMD EPYC), summing to 96 min.", "Together these used 32 vCPU-hours.", "These runs were for 5 cuts of its faces together."]}}